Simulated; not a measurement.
{"property": "core-level binding energies and their shifts (XPS)", "surface": "hydroxylated wurtzite ZnO(10-10), with 3.0 terminal OH, 3.0 bridging OH and 3.0 H₂O per nm²", "species": "What this step leaves on the surface.", "step": "First ligand exchange, on hydroxylated wurtzite ZnO(10-10), with 3.0 terminal OH, 3.0 bridging OH and 3.0 H₂O per nm²: Hf(NMe₂)₄ binds at O–H and loses NMe₂ as HNMe₂", "equation": "O–H* + Hf(NMe₂)₄ → O–Hf(NMe₂)₃* + HNMe₂", "notation": "A star marks what is bound to the surface. NMe₂ is dimethylamido.", "molecules": ["Hf(NMe₂)₄, tetrakis(dimethylamido)hafnium (TDMAH)", "HNMe₂, dimethylamine"], "structure_from": "r²SCAN+rVV10 in our DFT code relaxed it, after a search with a learned potential. In that functional the step's energy is -1.74 eV, where a negative one is downhill. That doesn't show that the step occurs, and the product may have lower forms.", "series": ["Core levels after a step on several surfaces: Hf(NMe₂)₄ binds at X–H and loses NMe₂ as HNMe₂, changing the surface", "Core levels after a step on hydroxylated wurtzite ZnO(10-10), with 3.0 terminal OH, 3.0 bridging OH and 3.0 H₂O per nm²: M(NMe₂)₄ binds at O–H and loses NMe₂ as HNMe₂, changing the central atom M", "Core levels after a step on hydroxylated wurtzite ZnO(10-10), with 3.0 terminal OH, 3.0 bridging OH and 3.0 H₂O per nm²: HfL₄ binds at O–H and loses L as HL, changing the ligand L"], "slab": "The slab was cut from the bulk crystal, with 4 bilayers, of which the lowest 2 are held. Water was partly split on it, at places that were sought with the learned potential PET-MAD and ranked in r²SCAN+rVV10. Its back has the same ending, which is held too. Here its cell has 80 O, 64 Zn, 49 H, Hf, 6 C and 3 N in all, on 1.34 nm², which makes 0.75 of the added species per nm².", "definition": "A binding energy is the energy that takes one electron out of that atom's core shell, with the other electrons relaxed and the nuclei held, as in the main line of an X-ray photoelectron spectrum (XPS). It counts from the clean face's vacuum level, with the substrate's own lines held where they are on the clean face, as spectra are aligned in practice. A measured spectrum counts from the sample's Fermi level, and so lies several eV lower, so it's the distances between the lines here, the substrate's included, that compare with one. A shift is this line less the other, so that a positive one is a higher binding energy. Its initial-state part is the change in the depth of the shell's Kohn–Sham level without a hole, and its final-state part is the rest, which is negative where the hole is better screened. Satellites, multiplets and vibrations are left out.", "method": "Plane-wave PAW DFT in VASP 6.6.1, in r²SCAN, HSE06 and PBEsol, all on that one structure, with a cutoff of 450 eV, real-space projectors, Gaussian smearing of 0.05 eV, the Γ point, and the Coulomb kernel cut off across the vacuum. The PAW files are O, Zn, H, Hf_sv_GW, C and N_GW. Each energy is the difference of two self-consistent total energies, with and without the hole (ΔSCF). The hole is spherical and has no spin, and the rest of the core is frozen. The runs have no spin. The electron leaves the slab. Our own classical correction turns the thin slab, with a hole in every cell, into a thick solid with one hole. It treats the hole as a charge in a layered dielectric (after Komsa and Pasquarello, Phys. Rev. Lett. 110, 095505, 2013), whose permittivity is the slab's own answer to a field in r²SCAN. With a hole the bands' fillings are held, with few or no empty bands, so VASP's warnings of too few bands and of their order are expected. The energy is minimised until a step gains under 3 meV, or for at most 16 steps (twice, if those still gain over 30), in PBEsol from the ground state's orbitals, and then in each other functional from the last one's. That aims at the state which grows out of the ground state, though where the hole pulls an empty level down, electrons can drift into it. Charges are Bader's, from critic2, and count the hole's own. They're only a rough guide to a shift, since a hole makes its atom's basin swell, and the border between two atoms of one element moves easily. So a species' gain of Bader electrons overstates what the hole draws from the slab, most of all where its atom is bonded to the surface. A bond here is a distance within about 0.4 Å of the sum of two covalent radii.", "scale": "The calculation gives only differences, so each functional is made to match one measured line of each element, which no shift depends on: Hf 4f7/2 at 14.2 eV from the Fermi level in hafnium (as given by the X-Ray Data Booklet), with HSE06 made to match r²SCAN on HfCl4 gas instead; N 1s at 405.52 eV in NH3 gas (as given by Jana and Herbert, 2023); C 1s at 290.84 eV in CH4 gas (as given by Wang and Chong, 2025); O 1s at 539.9 eV in H2O gas (as given by Ozaki et al., 2016); Zn 2p3/2 at 1021.8 eV from the Fermi level in zinc (as given by the X-Ray Data Booklet), with HSE06 made to match r²SCAN on ZnMe2 gas instead. ", "known_errors": "Our lab check was on OH, water and small molecules on oxides, half of them on TiO₂. r²SCAN missed 14 measured shifts between two lines of one element in one sample by 0.30 eV on average, or 11% of their mean size (HSE06 by 0.31 eV and PBEsol by 0.29 eV), and by 1.1 at most, and had the right sign in 14 of the 14 of 0.2 eV or more. It missed 4 distances between lines of unlike elements by 0.34 eV on average, or 0.16% (HSE06 by 0.26 eV and PBEsol by 0.53 eV), and by 0.5 at most. That met our own marks. It had no case like this one, with such a species on this sort of substrate, so these values' errors may be larger. A transition metal's own line in a compound is less sure: r²SCAN missed 6 measured shifts of Ti, Cr, Fe and Co between gases by 0.45 eV on average, or 18% (HSE06 by 0.30 eV). The scale of Hf and Zn is set in a metallic crystal, and carries over to other materials less well. On such scales r²SCAN's binding energies of gases were off from measurements by -0.1 to +0.1 eV for Sn, -1.2 to -0.3 eV for Ti, -1.1 to -0.3 eV for Cr, +0.3 to +0.4 eV for Fe and +0.2 to +0.9 eV for Co (at most 0.3%), and no other element was tested. A distance between such a line and another element's has that error too, and shifts between like compounds should be surer. On the molecules by which we chose the PAW files, r²SCAN's shifts differed on average from those of all-electron PySCF, whose whole core relaxes, by 0.04 eV for Hf (2%; 3 molecules; 0.25 eV in the final-state part alone), 0.04 eV for N (1%; 8 molecules; 0.02 eV in the final-state part alone), 0.05 eV for C (1%; 10 molecules; 0.03 eV in the final-state part alone), 0.03 eV for O (2%; 8 molecules; 0.05 eV in the final-state part alone) and 0.14 eV for Zn (6%; 3 molecules; 0.29 eV in the final-state part alone). In tests on a few insulators and semiconductors, a line moved by 0.03 eV on average and 0.16 at most with the holes twice as far apart, at the same coverage (21 holes, in PBEsol); by 0.03 eV on average and 0.10 at most with a thicker slab (9 holes, in PBEsol); by 0.01 eV on average and 0.08 at most with a finer k-mesh (15 holes, in PBEsol); by 0.03 eV on average and 0.13 at most with a cutoff of 600 eV and exact projectors (9 holes, in r²SCAN). Between our thin slabs of one compound, the distance of the substrate's own lines from each other varies by up to about 0.4 eV (0.7 in SrTiO₃). No shift of a surface species from a free molecule was checked against measurements, and such a one also has the error of the face's vacuum level. The lines are for this coverage, and include the field of the species in the other cells. In three PBEsol tests outside metals, a quarter of the coverage moved a line by 0.14 to 0.37 eV, or 14 to 27% of the species' change to the vacuum level. A line also depends on its structure: bonds 0.02 Å shorter moved one molecule's Hf 4f by 0.22 eV.", "substrate": {"about": "Its own lines are of a hole on one atom near the clean slab's middle, which is only 6 Å under its outermost atoms, moved by their initial-state shifts to the mean of that element's atoms there.", "binding_energy_eV": {"Zn 2p3/2": {"r²SCAN": 1025.69, "HSE06": 1025.85, "PBEsol": 1025.55}, "O 1s": {"r²SCAN": 534.95, "HSE06": 534.95, "PBEsol": 535.05}}, "electronic_permittivity_in_the_slab's_middle_in_r²SCAN": 4.3, "change_of_the_vacuum_level_from_the_clean_face's_in_r²SCAN_eV": 0.1}, "lines": [{"line": "Hf 4f7/2", "atom": "Hf1", "which_is": "Hf in C6H18HfN3, bonded to 3 N, and to 2 O of the surface", "atoms_like_it_with_itself": 1, "bond_lengths_ang": {"N": [2.04, 2.07, 2.07], "surface O": [2.11, 2.18]}, "height_over_the_clean_face's_outermost_heavy_atom_ang": 1.6, "binding_energy_eV": {"r²SCAN": 19.91, "HSE06": 19.96, "PBEsol": 19.57}, "shifts": [{"from": "free Hf(NMe2)4's Hf bonded to 4 N", "eV": {"r²SCAN": -0.29, "HSE06": -0.23, "PBEsol": -0.35}, "initial-state_part_in_r²SCAN_eV": 0.42, "final-state_part_in_r²SCAN_eV": -0.71}], "in_r²SCAN": {"bader_charge_without_and_with_the_hole_e": [2.44, 2.47], "species'_gain_of_bader_electrons_with_the_hole": 0.24, "correction_for_the_hole's_images_already_included_eV": 3.16}}, {"line": "N 1s", "atom": "N2", "which_is": "N in C6H18HfN3, bonded to 2 C and Hf", "atoms_like_it_with_itself": 3, "bond_lengths_ang": {"C": [1.45, 1.45], "Hf": [2.07]}, "height_over_the_clean_face's_outermost_heavy_atom_ang": 2.1, "binding_energy_eV": {"r²SCAN": 401.92, "HSE06": 402.02, "PBEsol": 402.06}, "shifts": [{"from": "free Hf(NMe2)4's N bonded to 2 C and Hf", "eV": {"r²SCAN": -1.04, "HSE06": -0.98, "PBEsol": -1.07}, "initial-state_part_in_r²SCAN_eV": -0.17, "final-state_part_in_r²SCAN_eV": -0.87}], "in_r²SCAN": {"bader_charge_without_and_with_the_hole_e": [-1.28, -1.19], "species'_gain_of_bader_electrons_with_the_hole": 0.12, "range_of_the_like_atoms'_initial-state_shifts_from_this_one_eV": [-0.02, 0.1], "correction_for_the_hole's_images_already_included_eV": 3.18}}, {"line": "C 1s", "atom": "C3", "which_is": "C in C6H18HfN3, bonded to 3 H and N", "atoms_like_it_with_itself": 6, "bond_lengths_ang": {"H": [1.09, 1.1, 1.1], "N": [1.45]}, "height_over_the_clean_face's_outermost_heavy_atom_ang": 2.2, "binding_energy_eV": {"r²SCAN": 289.9, "HSE06": 289.99, "PBEsol": 289.85}, "shifts": [{"from": "free Hf(NMe2)4's C bonded to 3 H and N (the mean of 8 such atoms, at 290.92 eV in r²SCAN, which lie from 290.85 to 290.98)", "eV": {"r²SCAN": -1.01, "HSE06": -0.94, "PBEsol": -1.05}, "initial-state_part_in_r²SCAN_eV": -0.14, "final-state_part_in_r²SCAN_eV": -0.87}], "in_r²SCAN": {"bader_charge_without_and_with_the_hole_e": [0.37, -0.75], "species'_gain_of_bader_electrons_with_the_hole": 0.08, "range_of_the_like_atoms'_initial-state_shifts_from_this_one_eV": [-0.24, 0.08], "correction_for_the_hole's_images_already_included_eV": 3.19}}, {"line": "O 1s", "atom": "O4", "which_is": "surface O bonded to H and Zn, and to Hf of the species", "atoms_like_it_with_itself": 1, "bond_lengths_ang": {"H": [0.99], "Zn": [1.94], "species Hf": [2.11]}, "hydrogen_bonds": ["donated to O, 1.72 Å from the H"], "height_over_the_clean_face's_outermost_heavy_atom_ang": -0.1, "binding_energy_eV": {"r²SCAN": 535.5, "HSE06": 535.52, "PBEsol": 535.53}, "shifts": [{"from": "the substrate's own line", "eV": {"r²SCAN": 0.55, "HSE06": 0.57, "PBEsol": 0.48}, "initial-state_part_in_r²SCAN_eV": -0.37, "final-state_part_in_r²SCAN_eV": 0.92}], "in_r²SCAN": {"bader_charge_without_and_with_the_hole_e": [-1.34, -0.83], "correction_for_the_hole's_images_already_included_eV": 2.94}}, {"line": "O 1s", "atom": "O5", "which_is": "surface O bonded to H and Zn, and to Hf of the species", "atoms_like_it_with_itself": 1, "bond_lengths_ang": {"H": [0.97], "Zn": [1.97], "species Hf": [2.18]}, "hydrogen_bonds": ["accepted from O, 2.02 Å from the H"], "height_over_the_clean_face's_outermost_heavy_atom_ang": 0.1, "binding_energy_eV": {"r²SCAN": 536.64, "HSE06": 536.7, "PBEsol": 536.61}, "shifts": [{"from": "the substrate's own line", "eV": {"r²SCAN": 1.69, "HSE06": 1.75, "PBEsol": 1.56}, "initial-state_part_in_r²SCAN_eV": 0.56, "final-state_part_in_r²SCAN_eV": 1.13}], "in_r²SCAN": {"bader_charge_without_and_with_the_hole_e": [-1.3, -0.88], "correction_for_the_hole's_images_already_included_eV": 2.97}}], "agreement_of_the_functionals": {"shifts_whose_sign_they_agree_on": 5, "shifts_whose_sign_they_disagree_on": 0, "their_mean_span": "0.12 eV, or 13% of the shifts' mean size"}, "clean_face's_top_atoms'_binding_energies_in_r²SCAN_eV": ["O bonded to H and Zn, 0.0 Å deep: 536.17", "O bonded to 2 H and Zn, 0.0 Å deep: 537.30", "O bonded to H and 3 Zn, 1.6 Å deep: 536.60", "O bonded to 3 Zn, 1.6 Å deep: 534.72", "O bonded to 4 Zn, 2.6 Å deep: 534.95"], "structure": {"about": "In Å, with z along the outward normal. The atoms with lines are numbered, and the rest of the species and the slab's nearest atoms follow.", "cell_ang": [[12.903, 0.0, 0.0], [0.0, 10.392, 0.0], [0.0, 0.0, 29.0]], "atoms": ["Hf1 0.00 0.00 0.00", "N2 1.17 1.63 0.48", "C3 1.95 -2.35 0.59", "O4 1.24 -0.23 -1.69", "O5 -1.56 -0.09 -1.52", "C -0.27 -2.78 1.35", "N 0.60 -1.83 0.68", "H -0.30 -3.74 0.82", "H 0.06 -2.99 2.38", "H -1.29 -2.39 1.40", "H 2.38 -2.54 1.58", "H 2.60 -1.64 0.07", "H 1.98 -3.30 0.03", "C -1.28 0.30 2.59", "N -1.62 0.48 1.19", "C -2.92 1.09 1.07", "H -0.27 -0.12 2.70", "H -1.97 -0.38 3.10", "H -1.29 1.26 3.14", "H -3.17 1.31 0.03", "H -3.73 0.45 1.47", "H -2.97 2.05 1.62", "C 0.74 2.78 1.26", "C 2.58 1.76 0.17", "H -0.33 2.73 1.45", "H 1.26 2.82 2.23", "H 0.96 3.72 0.74", "H 2.92 0.92 -0.45", "H 2.79 2.69 -0.39", "H 3.21 1.79 1.08", "H -2.43 -0.07 -1.10", "H 1.37 -1.14 -2.06", "Zn 1.58 0.94 -3.20", "Zn -1.60 0.82 -3.26", "H -1.59 -1.91 -2.40", "H 4.74 -0.07 -0.81", "H 1.49 4.01 -2.05", "H 0.37 4.93 -1.43", "O 1.59 -2.38 -3.24", "O 1.35 4.92 -1.63", "H -1.87 5.08 -0.85", "O 5.24 -0.26 -1.60", "O -1.62 -2.39 -3.26", "O -0.03 0.26 -4.24", "O 7.89 -0.27 -1.64", "H 4.89 3.37 -2.42", "H 4.57 5.08 -0.85", "O 1.60 2.84 -3.23", "Zn 0.08 -1.69 -4.20", "O -3.24 0.26 -4.17", "O -1.31 4.92 -1.61", "O 3.22 0.27 -4.14", "Zn 4.84 0.80 -3.16", "H 4.90 -1.84 -2.41"]}, "run_times": ["the ground state of a slab in VASP, in PBEsol and then r²SCAN and then HSE06, with its answer to a field (203 atoms): 6,891 s on 16 vCPUs (Intel Xeon).", "a core hole of a slab in VASP, in PBEsol and then r²SCAN and then HSE06, 5 runs (203 atoms): 4,061 to 4,816 s each on 16 vCPUs (AMD EPYC, Intel Xeon)."]}